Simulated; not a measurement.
{"formula": "SrMn3(CO3)4", "space_group": "R32", "property": "band gap and magnetic moments under pressure", "method": {"name": "r²SCAN+U (U = 1.7 eV on Mn), from cells of slightly less and more volume with the shape and atoms relaxed, at 0 K", "program": "dft", "known_error": "In our tests of r²SCAN on nine mostly stiff crystals without moments, the gap's dE/d ln V was on average 1.0 eV from the measured one and its dE/dP 7 meV per GPa, though a soft crystal's error per GPa can be many times that, and those tests say nothing of a magnet's slopes."}, "notes": ["The remaining notes are on the crystal's structure and ground state.", "In our tests on oxides of divalent Mn or Ni, the gap in r²SCAN with a U was mostly too narrow, by up to 1.8 eV.", "r²SCAN+U can choose the wrong magnetic order, or give one to a crystal that really has none."], "caution": "Some of these results are doubtful; see the notes after them.", "values": {"gap_slope_with_pressure_meV_per_GPa": -30.8, "gap_slope_with_log_volume_eV": 2.92, "least_direct_gap_slope_with_log_volume_eV": 3.49, "log_moment_slope_with_log_volume": 0.04, "hydrostatic_bulk_modulus_GPa": 94.8}, "structure": {"cell": {"a": 9.816, "c": 8.2}, "sites": [["Sr", "3a", 0, 0, 0], ["Mn", "9d", 0.5389, 0, 0], ["C", "3b", 0, 0, 0.5], ["C", "9e", 0.4577, 0, 0.5], ["O", "9e", 0.5896, 0, 0.5], ["O", "9e", 0.8688, 0, 0.5], ["O", "18f", 0.0043, 0.207, 0.1828]], "relaxed_in": "r²SCAN+U (U = 1.7 eV on Mn)", "starting_structure": "a calculated one from the Alexandria database"}, "ground_state": {"method": "r²SCAN+U", "program": "dft", "energy_above_hull_meV_per_atom": 20, "band_gap_eV": 4.14, "magnetic_order": "antiferromagnetic"}, "notes_on_the_results": {"notes": ["With 2% less and more volume (steps of 0.02 in ln V), and the shape and atoms relaxed, in the same magnetic order, the pressure changes by +1.98 and −1.81 GPa, which is a bulk modulus of 94.8 GPa. Each 1% of volume changes a by 0.18% and c by 0.65%.", "The r²SCAN+U gap changes by −62 meV when squeezed and by +54 meV when stretched, so dE/d ln V is 2.92 eV and dE/dP is −30.8 meV per GPa.", "The least direct gap changes by −74 meV when squeezed and by +66 meV when stretched, so its dE/d ln V is 3.49 eV and its dE/dP is −36.8 meV per GPa.", "The integral of the spin density's size, which is 0.74 μB per atom, changes by −0.09% when squeezed and by +0.08% when stretched, so d ln m/d ln V is 0.04.", "Its elastic constants didn't settle whether the structure is mechanically stable, and these results are for it with its symmetry kept."]}, "run_times": {"this_property": ["r²SCAN+U relaxation in a fixed cell, 7 runs (40 atoms, 108 k-points, spin-polarised): from 1.9 min (3 steps) to 3.5 min (6 steps) on 16 vCPUs (AMD EPYC), summing to 19 min.", "r²SCAN+U single point with band energies, 3 runs (40 atoms, 108 k-points, spin-polarised): from 81 s (bands at 32 k-points) to 1.7 min (bands at 40 k-points) on 16 vCPUs (AMD EPYC), summing to 4.7 min.", "Together these used 6.2 vCPU-hours."]}}